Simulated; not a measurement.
{"material": "amorphous La₇₅Y₁₃Al₁₂ oxide", "family": "amorphous high-κ oxides", "design": {"base": "La", "second": "Y", "second_percent": 13, "third": "Al", "third_percent": 12, "fourth": null, "fourth_percent": 0, "nitrogen": 0}, "nominal_atomic_percent": {"Al": 4.8, "La": 30.0, "O": 60.0, "Y": 5.2}, "method": "One cell of this glass, which learned potentials quenched from the melt and DFT then relaxed. One cell's values scatter about the glass's. Springs kept the hot anions from pairing. So fast a quench leaves more disorder than a real glass has, and the composition may really crystallise or unmix. VASP then calculated the cells in r²SCAN+rVV10 at one k-point, without spin. A cell counts as relaxed if no force is over 0.15 eV/Å. A learned potential proposes how the ions follow a strain or a field, and directions in which it slides are pinned. That can leave one cell's modulus a fifth too high. The moduli are Voigt's averages, an upper bound. Neighbours are counted within 1.32 times the cation's usual distance to its three nearest anions, and their means are over the cations. The mean bond length averages each kind of bond's median. The formation energy is from the elements' crystals and molecules, whose runs had their own cutoff and k-meshes, with no correction. The electrons' responses are plain r²SCAN's. The spectrum is of independent electrons on a finer mesh, with the empty bands raised by HSE06's shift. Tauc's line is fitted where α is 30,000 to 200,000 per cm, and no gap is given where it ends well below the cells' lowest transitions. The index is at 633 nm, from ε∞ in a finite field, with that spectrum's dispersion.", "check_against_measurements": {"summary": "Against measurements on dense films and bulk glasses of oxides and oxynitrides, this method's mean error, and its root-mean-square error in a change, were: density 1% low and 5% (45 cases); Young's modulus 18% low and 21% (29 cases); index 1% high and 3% (34 cases); dielectric constant κ 3% low and 37% (76 cases); Tauc gap 13% low and 23% (31 cases, and 1 with no value). Over amorphous materials of all sorts, they were 1% high and 2% for 50 bond lengths, and 1% high and 13% for 53 coordination numbers. No formation energy or thermal conductivity was compared.", "properties": {"density": {"bar": "met", "least_change_taken_as_resolved": "12%"}, "Young's modulus": {"bar": "missed, with an error in a change of 21% (23% among films), against a bar of 11% and 64% for predicting no change", "least_change_taken_as_resolved": "26%"}, "refractive index": {"bar": "missed, with an error in a change of 4.1% among films, against a bar of 3.5% and 19% for predicting no change", "least_change_taken_as_resolved": "7%"}, "dielectric constant κ": {"bar": "missed, with an error in a change of 37% (45% among films), against a bar of 15% and 90% for predicting no change", "least_change_taken_as_resolved": "57%"}, "Tauc gap": {"bar": "missed, with an error in a change of 23%, against a bar of 9% and 39% for predicting no change", "least_change_taken_as_resolved": "26%"}, "mean bond length": {"bar": "missed, with an error in a change of 2.7% among films, against a bar of 2% and 22% for predicting no change", "least_change_taken_as_resolved": "4%"}, "mean coordination number": {"bar": "missed, with an error in a change of 13% (15% among films), against a bar of 10% and 69% for predicting no change", "least_change_taken_as_resolved": "17%"}}}, "known_limit": "In the comparison with measurements, five of nine films with much La or Zr had a calculated κ of 1.6 to 1.8 times the measured one, though two of LaLuO₃ had a third too little. So a rise in κ that comes from adding either may not be real.", "atoms_in_the_cell": {"Al": 5, "La": 30, "O": 60, "Y": 5}, "density_g_per_cm3": 5.736, "youngs_modulus_gpa": 79.997, "mean_coordination": 5.75, "mean_bond_length_angstrom": 2.361, "formation_energy_ev_per_atom": -3.634, "static_dielectric_constant": 22.581, "refractive_index": 2.014, "tauc_gap_ev": 5.138, "bulk_modulus_gpa": 70.515, "shear_modulus_gpa": 30.512, "electronic_dielectric_constant": 3.935, "hse06_gap_between_levels_at_gamma_ev": 4.706, "failures": [], "structure_from_the_learned_potential": {"cubic_cell_side_angstrom": 11.809, "positions_angstrom": {"Al": [[2.309, 3.848, 6.956], [7.358, 2.279, 7.789], [11.544, 3.773, 11.209], [5.771, 3.307, 2.242], [1.583, 10.394, 8.303]], "La": [[2.287, 5.256, 10.333], [1.401, 1.054, 11.099], [8.619, 8.947, 11.18], [1.116, 9.122, 11.254], [6.379, 11.038, 8.814], [2.629, 3.343, 2.052], [9.047, 0.065, 5.343], [10.483, 2.625, 2.59], [10.12, 11.039, 8.431], [10.661, 10.783, 1.888], [0.859, 1.244, 5.421], [5.348, 4.761, 7.363], [7.636, 8.207, 6.808], [11.329, 6.961, 8.573], [8.702, 1.632, 11.066], [2.487, 11.045, 2.533], [5.156, 7.669, 9.494], [0.341, 5.088, 4.534], [5.035, 1.565, 5.139], [7.148, 11.792, 2.263], [10.923, 8.624, 4.832], [5.14, 8.818, 0.941], [3.379, 1.21, 8.295], [8.36, 5.399, 9.602], [7.77, 8.289, 3.267], [10.823, 3.205, 8.07], [5.424, 3.265, 10.746], [4.426, 9.91, 5.689], [4.499, 5.93, 3.949], [8.157, 4.872, 4.938]], "O": [[2.355, 3.527, 8.663], [6.601, 9.345, 5.04], [7.147, 4.245, 2.81], [0.789, 11.156, 0.656], [0.682, 3.582, 6.372], [2.282, 10.931, 9.859], [6.149, 6.02, 5.544], [0.123, 9.496, 8.869], [5.497, 8.963, 7.664], [4.929, 0.009, 7.042], [10.583, 4.295, 0.749], [0.642, 9.567, 3.248], [10.146, 3.966, 4.322], [4.578, 5.315, 9.658], [5.911, 1.818, 1.326], [5.787, 7.101, 2.402], [3.686, 1.666, 10.532], [0.878, 2.909, 3.452], [10.782, 8.882, 0.492], [7.099, 3.27, 6.333], [2.302, 5.5, 3.108], [2.561, 9.472, 7.184], [5.174, 10.004, 10.71], [0.331, 7.032, 6.188], [10.609, 1.19, 6.784], [4.908, 4.396, 1.084], [6.64, 7.286, 11.199], [1.141, 6.893, 0.358], [7.085, 0.812, 4.319], [2.845, 1.091, 1.191], [9.844, 5.365, 7.731], [4.88, 10.904, 1.927], [9.824, 6.992, 10.428], [8.551, 2.991, 8.89], [3.221, 0.061, 4.6], [3.207, 2.493, 6.297], [11.726, 4.88, 9.846], [10.976, 0.632, 3.881], [11.054, 2.25, 10.438], [9.184, 0.971, 1.487], [8.149, 9.464, 8.85], [7.495, 4.093, 11.357], [1.929, 6.993, 8.872], [6.527, 0.854, 10.639], [1.283, 0.173, 7.569], [3.147, 5.297, 6.366], [8.969, 7.206, 5.012], [9.277, 10.092, 3.614], [2.803, 9.022, 1.233], [6.769, 6.426, 8.286], [7.895, 0.599, 7.596], [5.696, 2.597, 8.426], [4.591, 3.281, 3.565], [3.206, 7.887, 4.579], [11.5, 6.85, 3.049], [8.678, 6.893, 1.557], [7.422, 9.676, 1.293], [9.711, 9.835, 6.473], [9.438, 11.277, 10.627], [1.382, 3.451, 11.792]], "Y": [[2.355, 7.38, 6.659], [4.736, 0.257, 0.017], [1.705, 7.599, 2.547], [6.97, 5.708, 1.032], [10.729, 6.589, 0.912]]}}, "structure_relaxed_by_dft": {"cubic_cell_side_angstrom": 11.822, "positions_angstrom": {"Al": [[2.374, 3.897, 6.984], [7.488, 2.254, 7.8], [11.541, 3.775, 11.248], [5.784, 3.341, 2.281], [1.529, 10.464, 8.324]], "La": [[2.227, 5.274, 10.325], [1.392, 1.071, 11.118], [8.597, 8.925, 11.169], [1.123, 9.139, 11.249], [6.346, 11.031, 8.847], [2.647, 3.351, 2.056], [9.009, 0.014, 5.315], [10.439, 2.663, 2.568], [10.11, 11.084, 8.411], [10.638, 10.785, 1.854], [0.756, 1.205, 5.332], [5.369, 4.675, 7.366], [7.581, 8.174, 6.802], [11.316, 7.004, 8.56], [8.722, 1.611, 11.029], [2.479, 11.061, 2.533], [5.207, 7.598, 9.502], [0.372, 5.088, 4.539], [5.075, 1.57, 5.126], [7.119, 0.028, 2.19], [10.931, 8.6, 4.827], [5.158, 8.82, 0.968], [3.321, 1.222, 8.278], [8.462, 5.278, 9.547], [7.774, 8.3, 3.266], [11.031, 3.184, 8.061], [5.415, 3.261, 10.82], [4.407, 9.945, 5.692], [4.501, 5.972, 4.003], [8.195, 4.856, 4.972]], "O": [[2.074, 3.5, 8.664], [6.589, 9.386, 5.042], [7.217, 4.215, 2.816], [0.773, 11.173, 0.664], [0.849, 3.465, 6.246], [2.268, 10.966, 9.875], [6.174, 5.992, 5.573], [0.087, 9.545, 8.889], [5.373, 8.883, 7.615], [4.911, 0.039, 7.067], [10.55, 4.301, 0.749], [0.649, 9.579, 3.251], [10.187, 3.969, 4.356], [4.507, 5.262, 9.642], [5.832, 1.853, 1.342], [5.821, 7.09, 2.432], [3.693, 1.646, 10.487], [0.85, 2.895, 3.373], [10.804, 8.873, 0.457], [7.156, 3.207, 6.334], [2.316, 5.518, 3.117], [2.471, 9.601, 7.135], [5.15, 9.976, 10.741], [0.365, 7.048, 6.192], [10.587, 1.206, 6.726], [4.949, 4.448, 1.127], [6.584, 7.293, 11.29], [1.146, 6.899, 0.336], [7.102, 0.821, 4.269], [2.829, 1.106, 1.185], [9.966, 5.302, 7.663], [4.869, 10.921, 1.943], [9.786, 6.992, 10.387], [8.771, 2.891, 8.853], [3.122, 0.183, 4.625], [3.673, 2.792, 6.552], [11.66, 4.918, 9.912], [10.929, 0.621, 3.832], [11.105, 2.228, 10.495], [9.195, 0.982, 1.442], [8.033, 9.413, 8.857], [7.527, 4.075, 11.336], [1.881, 7.085, 8.934], [6.52, 0.769, 10.733], [1.195, 0.26, 7.659], [3.128, 5.404, 6.461], [8.957, 7.205, 5.017], [9.316, 10.061, 3.623], [2.813, 9.024, 1.229], [6.836, 6.378, 8.329], [7.903, 0.537, 7.616], [5.938, 2.678, 8.594], [4.605, 3.331, 3.608], [3.221, 7.941, 4.614], [11.514, 6.847, 3.039], [8.701, 6.924, 1.534], [7.45, 9.712, 1.295], [9.727, 9.82, 6.498], [9.406, 11.258, 10.6], [1.374, 3.489, 0.012]], "Y": [[2.37, 7.476, 6.718], [4.682, 0.208, 11.812], [1.697, 7.611, 2.538], [7.015, 5.697, 1.033], [10.748, 6.602, 0.885]]}}, "run_times": ["melt and quench on the learned potential PET-MAD-S 1.6 (with VASP's single points, to correct its pressure), 6 runs (100 atoms): 5,795 to 9,196 s each on 4 vCPUs (AMD EPYC).", "r²SCAN+rVV10 relaxation in VASP, 6 runs (100 atoms): 743 to 2,549 s each on 16 vCPUs (AMD EPYC, Intel Xeon).", "r²SCAN response to a field in VASP, 4 runs (100 atoms): 2,498 to 5,116 s each on 16 vCPUs (AMD EPYC, Intel Xeon).", "r²SCAN+rVV10 force constants in VASP, 4 runs (100 atoms): 1,904 to 2,519 s each on 16 vCPUs (AMD EPYC, Intel Xeon).", "r²SCAN+rVV10 elastic constants in VASP, 6 runs (100 atoms): 2,503 to 3,330 s each on 16 vCPUs (AMD EPYC, Intel Xeon).", "HSE06 levels in VASP, 4 runs (100 atoms): 437 to 807 s each on 16 vCPUs (AMD EPYC, Intel Xeon).", "r²SCAN optical spectrum in VASP, 4 runs (100 atoms): 1,465 to 1,687 s each on 16 vCPUs (AMD EPYC, Intel Xeon).", "r²SCAN response to a field in VASP (again, by damped steps, as the Born charges had missed their sum rule) (100 atoms): 4,528 s on 16 vCPUs (AMD EPYC)."]}